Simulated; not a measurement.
{"formula": "HfGeSe", "space_group": "P4/nmm", "property": "phonon-limited electrical resistivity", "method": {"name": "Harmonic phonons and their coupling to the electrons by linear response in r²SCAN, without spin–orbit coupling, and then the Boltzmann equation, whose result our own script scales to the converged plasma energy", "program": "dft", "known_error": "In our tests it gave 0.35 to 1.6 times the measured resistivities of 37 compounds, and typically 0.85 times."}, "notes": ["The mesh of phonons stands for a supercell 11 Å wide. The electrons' smearing of 0.4 eV, with which the phonons were calculated, can hide a weak charge-density wave. For the sums over the Fermi surface, the phonons and their coupling were interpolated onto a much denser mesh.", "The resistivity that is given without an axis is the inverse of the conductivity's mean over directions, the mean free path is a mean too, and the plasma energy a root mean square.", "In our tests on 20 superconductors, λ in r²SCAN was typically 1.5 times the value inferred from experiment."], "caution": "Some of these results are doubtful; see the notes after them.", "structure": {"origin_choice": 2, "cell": {"a": 3.705, "c": 8.227}, "sites": [["Hf", "2c", 0.25, 0.25, 0.2604], ["Ge", "2a", 0.75, 0.25, 0], ["Se", "2c", 0.25, 0.25, 0.621]], "relaxed_in": "r²SCAN", "starting_structure": "a measured one from the Crystallography Open Database"}, "values": {"resistivity_300K_microohm_cm": 20, "resistivity_by_axis_300K_microohm_cm": {"a": 14, "c": 110}, "resistivity_rise_300K_percent_per_K": 0.37, "resistivity_77K_microohm_cm": 2.8, "resistivity_of_8nm_wire_along_best_of_three_axes_300K_microohm_cm": 64, "current_weighted_mean_free_path_300K_nm": 24, "drude_lifetime_300K_fs": 34, "electronic_thermal_conductivity_by_wiedemann_franz_300K_W_per_m_K": 36, "plasma_energy_eV": 2.7, "plasma_energy_by_axis_eV": {"a": 3.2, "c": 1.1}, "root_mean_square_fermi_speed_1e6_m_per_s": 0.72, "states_of_both_spins_at_fermi_level_per_eV_per_atom": 0.1, "electron_phonon_coupling_lambda": 0.11, "transport_electron_phonon_coupling": 0.13, "phonon_energy_below_which_half_of_the_transport_coupling_lies_meV": 20, "phonon_energy_below_which_half_of_the_resistivity_at_77K_lies_meV": 16}, "ground_state": {"method": "r²SCAN", "program": "dft", "energy_above_hull_meV_per_atom": 0, "magnetic_order": "none"}, "notes_on_the_results": {"notes": ["The ground state is a semimetal, whose bands overlap by under 0.5 eV, so the values depend strongly on where the functional puts the bands' edges. Two such crystals that we compared with measurements got only about a third of their measured resistivities.", "The density of states is averaged over much less than 0.1 eV, and a mean over that range differs from it.", "In μΩ cm, the resistivity is 1207 times the transport coupling, λ_tr, over the square of the plasma energy in eV, times 0.95 for how fully 300 K excites the phonons, and times 0.97 for the rest: the current favours the states that scatter least, and the bands change within kT of the Fermi level. The rise with temperature and the value at 77 K are by Ziman's formula, which at 77 K lay 10 to 80% above the full Boltzmann equation in our tests.", "The wire is a square one along a, the best of three directions at right angles, whose walls scatter every electron diffusely. Wires in other directions may differ: in our two tests on cubic metals, they gave up to 7% more in NiAl, and about twice as much in ReO₃.", "The mean free path isn't scaled to the converged plasma energy, and its convergence with the mesh for the Fermi surface wasn't checked. With an eighth of the points on the mesh for the Fermi surface, the resistivity comes out 1% lower, and the wire's differs by under 1%. The full mesh's density of states is within 3% of the converged one. The phonons' own mesh wasn't refined. At q = (0.5, 0, 0), q = (0.5, 0, 0.5), q = (0.5, 0.5, 0) and q = (0.5, 0.5, 0.5) in the reciprocal axes of the cell that is given, where a distortion would double the primitive cell, the phonons are merely interpolated, so an instability there could be missed."]}, "run_times": {"this_property": ["r²SCAN single point, 2 runs (6 atoms): 5 s (72 k-points) and 18 s (768 k-points) on 4 vCPUs (Intel Xeon).", "r²SCAN relaxation (6 atoms, 384 k-points, 6 steps): 15 s on 4 vCPUs (Intel Xeon).", "r²SCAN DFPT electron–phonon coupling with its ground state, Boltzmann resistivity and Eliashberg equations (6 atoms, 486 k-points, 18-point q-mesh, 9,216-point fine k- and q-mesh): 13 min on 60 vCPUs (Intel Xeon).", "Together these used 13 vCPU-hours."]}}